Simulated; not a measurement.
{"formula": "Sc2Mg2Cu2AuZn", "space_group": "P-4m2", "property": "vacancy", "of": {"defect": "Cu vacancy", "site": ["Cu", "1a", 0, 0, 0], "charge": 0}, "method": {"name": "r²SCAN supercell, relaxed in a fixed cell", "program": "dft", "known_error": "In 25 pure metals the vacancy's energy was 0.3 eV from the measured one on average and up to 1.1 eV off; no alloy or metallic compound was checked, and of magnetic compounds only two oxides, whose O vacancies were 0.3 and 0.9 eV too high."}, "notes": ["It is in a supercell of 64 atoms that repeats every 11.2 Å.", "In the compound the chemical potential of Cu is at most its element's, and wherever it is lower, the vacancy costs less by as much.", "An element's sites are numbered in the order in which the structure lists them.", "The values leave out spin–orbit coupling."], "values": {"formation_energy_with_its_atom_put_in_its_element_eV": 0.59, "the_same_with_no_atom_moved_eV": 0.65, "element_as": "fcc Cu (space group Fm-3m)", "change_of_net_moment_muB": 0.0}, "structure": {"cell": {"a": 4.575, "c": 6.485}, "sites": [["Sc", "2g", 0, 0.5, 0.2514], ["Mg", "2g", 0, 0.5, 0.7481], ["Cu", "1a", 0, 0, 0], ["Cu", "1c", 0.5, 0.5, 0.5], ["Au", "1b", 0.5, 0.5, 0], ["Zn", "1d", 0, 0, 0.5]], "relaxed_in": "r²SCAN", "starting_structure": "a calculated one from the Open Quantum Materials Database"}, "ground_state": {"method": "r²SCAN", "program": "dft", "energy_above_hull_meV_per_atom": 37, "magnetic_order": "none"}, "notes_on_the_results": {"notes": ["Of the sites that DFT relaxed, the cheapest is Cu1.", "Relaxing moves the nearest atoms: 4 Sc by 0.08 Å inwards; 4 Mg by 0.06 Å outwards; 4 Au by 0.03 Å outwards; 2 Zn by 0.03 Å outwards.", "A learned potential (PET-OMat) gave DFT its first guesses, and found no other low minimum by pushing the atoms around this vacancy. Also relaxed: Cu2, 0.24 eV higher (its largest move is Sc's 0.07 Å). That comparison is only on the relaxation's coarser k-points."]}, "run_times": {"this_property": ["The learned potential PET-OMat, relaxations of a supercell with a vacancy (63 atoms, 2 defect positions): 33 s on 16 vCPUs (AMD EPYC).", "r²SCAN relaxation in a fixed cell, 3 runs (3×3×3 k-mesh): from 28 s (63 atoms, 3 steps) to 70 s (64 atoms, 4 steps) on 16 vCPUs, summing to 2.3 min.", "r²SCAN single point, 7 runs (63 atoms): from 24 s (3×3×3 k-mesh) to 3.4 min (3×3×3 k-mesh, spin-polarised) on 16 vCPUs, summing to 11 min.", "r²SCAN single point, 2 runs (8 atoms): 18 s (216 k-points) and 33 s (1,000 k-points) on 4 vCPUs (Intel Xeon).", "Together these used 3.6 vCPU-hours.", "Its runs, timed or not, include those on the perfect crystal, but not any shared ones behind its element's energy."]}}